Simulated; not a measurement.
{"formula": "YZr2Si2", "space_group": "P4/mbm", "property": "plasma frequency and Fermi velocity", "method": {"name": "r²SCAN", "program": "The DFT code and BoltzTraP2 26.3.1", "known_error": "In our tests on 28 metals, its plasma frequencies missed the measured ones by 13% in the median and were mostly too high, most of all in the magnets Fe and FeSn, at 1.7 and 2.6 times the measured."}, "notes": ["BoltzTraP2 interpolated the bands from 120 irreducible k-points. The sums over the Fermi surface are at 300 K, without spin–orbit coupling. The plasma frequency is Drude's, unscreened. All electrons are taken to have one mean free path λ, which isn't calculated. Correlations that make electrons heavier are left out."], "values": {"plasma_frequency_eV": 2.97, "rms_fermi_velocity_1e5_m_per_s": 2.81, "resistivity_times_mean_free_path_1e-16_ohm_m2": 16.6, "lowest_plasma_frequency_eV": 2.88, "highest_plasma_frequency_eV": 3.14, "resistivity_times_mean_free_path_along_best_axis_1e-16_ohm_m2": 15.4, "resistivity_times_mean_free_path_along_worst_axis_1e-16_ohm_m2": 17.2}, "structure": {"cell": {"a": 7.341, "c": 3.71}, "sites": [["Y", "2a", 0, 0, 0], ["Zr", "4h", 0.1705, 0.6705, 0.5], ["Si", "4g", 0.3811, 0.8811, 0]], "relaxed_in": "r²SCAN", "starting_structure": "a calculated one from the Alexandria database"}, "ground_state": {"method": "r²SCAN", "program": "dft", "energy_above_hull_meV_per_atom": 120, "magnetic_order": "none"}, "notes_on_the_results": {"notes": ["The plasma frequency is 2.88 eV in the ab plane and 3.14 along c, with a root mean square of 2.97. On their own k-mesh, these sums have 0.86 states per eV and atom at the Fermi level.", "The resistivity times λ is 17.2 × 10⁻¹⁶ Ω m² in the ab plane and 15.4 along c, with a harmonic mean of 16.6."]}, "run_times": {"this_property": ["r²SCAN single point with band energies (10 atoms, 216 k-points, bands at 54 k-points): 18 s on 4 vCPUs (Intel Xeon).", "r²SCAN single point with band energies, 2 runs (10 atoms, 216 k-points): 13 s (bands at 320 k-points) and 19 s (bands at 120 k-points) on 16 vCPUs (Intel Xeon).", "BoltzTraP2, band interpolation and Boltzmann transport, 2 runs (10 atoms, 6 bands): 3 s (54 irreducible k-points) and 3 s (120 irreducible k-points) on 4 vCPUs (AMD EPYC).", "Together these used 10 vCPU-minutes."]}}